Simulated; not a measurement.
{"formula": "Si3N4", "space_group": "P31c", "property": "a dopant's or impurity's charge states, levels and formation energy", "of": {"defect": "Ge on Si's site", "site": ["Si", "6c", 0.082, 0.5124, 0]}, "series": ["Guests on Si's site in Si3N4 (P31c)", "Ge on Si's site in different crystals"], "results": {"r²SCAN": {"method": {"name": "r²SCAN supercell at one k-point, searched from several starting structures in PBEsol, corrected for its size, and set against HSE06's band edges, with the energies of the states that are stable or nearly so from a larger supercell of 168 atoms", "program": "VASP 6.6.1 for the supercells and the alignment of the band edges, and our DFT code for the host's permittivities, gap in HSE06 and competing phases, with our own scripts for the search, the relaxations and the size correction", "known_error": "As it's run here, against 16 measured levels of s and p elements on a site (12 in Si or Ge), this method was 0.09 eV off on average, or 7% of the gap (34% at worst), where guessing mid-gap is 31% off. That passed our mark. It gave no value for 2 more. The tests of the method as it's run here weren't blind: the calculation, and our rules for which values count, were refined after results on those cases had been seen, though nothing was fitted to them. Formation energies were checked only for 8 interstitial 3d metals in Si, and were 0.43 eV (16%) from measured ones on average, and mostly too low.", "formation_energies": "They are VASP's, all lowered by 0.10 eV, which is our DFT code's difference from it on single points at a charge of 0, each with its own elements. That is because VASP's PAW files here are lighter."}, "values": {"host_band_gap_in_HSE06_eV": 6.13, "stable_charges": [0, -2], "transition_levels": [{"charges": "0/-2", "above_valence_band_eV": 4.97, "below_conduction_band_eV": 1.16}], "formation_energy_with_fermi_level_at_valence_band_top_eV": {"0": 1.07, "-1": 6.81, "-2": 11.01, "-3": 17.76, "-4": 23.28}, "formation_energy_with_fermi_level_in_mid_gap_eV": 1.07, "growth_for_these_energies": {"favours_the_defect": "most", "chemical_potentials_from_elements_at_0_K_eV": {"Ge": 0.0, "Si": -1.6}, "in_equilibrium_with": ["elemental Ge", "N₂ gas at 1000 K and 1 bar"]}, "further_charges_may_be_stable": true}, "bader_charges": {"method": "Bader's partition of r²SCAN's density in our DFT code, on VASP's structures and spins, in units of e. They are usually much smaller than formal charges.", "by_the_cell's_charge": {"0": {"guest": 2.21, "atom_that_it_replaces": 3.21, "nearest_neighbours": [{"element": "N", "count": 4, "mean_charge": -2.17, "in_the_perfect_crystal": -2.41}]}, "−2": {"guest": 1.14, "atom_that_it_replaces": 3.21, "nearest_neighbours": [{"element": "N", "count": 3, "mean_charge": -2.23, "in_the_perfect_crystal": -2.41}]}}}, "second_code": {"method": "Our DFT code repeated the stable states in r²SCAN as single points on VASP's structures and spins, with its own PAW files and its own energies of the elements. It then searched each for a lower electronic state, with the spin free and the atoms held. The structures, the band edges, any change in a larger supercell and any hydrogen-like estimate are taken from the first calculation, so those aren't checked. For a localised carrier only the closed shell at its structure was repeated, since its energy is taken from that.", "levels_above_valence_band": {"(0/−2)": {"VASP_eV": 4.97, "dft_eV": 4.99, "difference_as_percent_of_the_gap": 0.3}}, "formation_energy_from_the_elements_in_mid_gap": {"VASP_eV": 2.77, "dft_eV": 2.66, "difference_as_percent": -3.7}, "search_by_charge": {"0": "It found no state more than 0.05 eV lower.", "−2": "It found no state more than 0.05 eV lower."}}, "g0w0": {"method": "Our DFT code ran G₀W₀ from r²SCAN, without spin–orbit coupling, on the host's own cell, with a k-mesh of 3×2×2, and on the defect's closed shells, with the supercell's 84 sites and one k-point. A closed shell's quasiparticle gives the level with the atoms held, and our own code corrects that for the cell's size, taking its charge as a point. VASP's energy of the relaxation that follows is added where an electron leaves, and subtracted where one arrives. A level that takes several electrons at once is the mean of its steps. These levels weren't converged in the cell's size or checked against measurements, and a d or f level can depend strongly on the functional from which G₀W₀ starts.", "host's_gap_eV": 6.94, "levels": {"(0/−2)": {"r²SCAN's_level_as_percent_of_HSE06's_gap": 81, "G₀W₀'s_level_above_its_valence_band_eV": 5.36, "as_percent_of_its_gap": 77, "steps": [{"from_charge": 0, "to_charge": -1, "G₀W₀'s_level_with_the_atoms_held_eV": 7.05, "r²SCAN's_relaxation_energy_eV": 0.72, "change_in_a_larger_supercell_eV": -0.01}, {"from_charge": -2, "to_charge": -1, "G₀W₀'s_level_with_the_atoms_held_eV": 2.81, "r²SCAN's_relaxation_energy_eV": 1.66, "change_in_a_larger_supercell_eV": -0.06}]}}}}, "HSE06": {"method": {"name": "HSE06 supercell at one k-point, with the atoms relaxed from where r²SCAN left them after a search in PBEsol, and corrected for its size, with r²SCAN's changes of energy in a larger supercell of 168 atoms", "program": "Our DFT code, after the semilocal runs in VASP 6.6.1, with our own scripts for the search, the relaxations and the size correction", "known_error": "As it's run here, against 18 measured levels of s and p elements on a site (13 in Si or Ge), this method was 0.08 eV off on average, or 9% of the gap (36% at worst), and mostly too high, where guessing mid-gap is 32% off. That passed our mark. The tests of the method as it's run here weren't blind: the calculation, and our rules for which values count, were refined after results on those cases had been seen, though nothing was fitted to them."}, "values": {"host_band_gap_eV": 6.13, "stable_charges": [0, -2, -4], "further_charges_may_be_stable": true, "transition_levels": [{"charges": "0/-2", "above_valence_band_eV": 5.02, "below_conduction_band_eV": 1.11}, {"charges": "-2/-4", "above_valence_band_eV": 5.93, "below_conduction_band_eV": 0.2}]}}, "DD-RSH-CAM": {"method": {"name": "DD-RSH-CAM supercell at one k-point, with the atoms relaxed from where r²SCAN left them after a search in PBEsol, and corrected for its size, with r²SCAN's changes of energy in a larger supercell of 168 atoms", "program": "Our DFT code, after the semilocal runs in VASP 6.6.1, with our own scripts for the search, the relaxations and the size correction", "known_error": "As it's run here, against 16 measured levels of s and p elements on a site (13 in Si or Ge), this method was 0.10 eV off on average, or 10% of the gap (42% at worst), and mostly too high, where guessing mid-gap is 31% off. That passed our mark. It gave no value for 2 more. The tests of the method as it's run here weren't blind: the calculation, and our rules for which values count, were refined after results on those cases had been seen, though nothing was fitted to them."}, "values": {"host_band_gap_eV": 7.26, "stable_charges": null, "transition_levels": [{"charges": "+1/0", "above_valence_band_eV": null, "below_conduction_band_eV": null}, {"charges": "0/-2", "above_valence_band_eV": 5.85, "below_conduction_band_eV": 1.41}, {"charges": "-2/-4", "above_valence_band_eV": 6.65, "below_conduction_band_eV": 0.61}]}}}, "agreement": "The functionals r²SCAN and HSE06 agree that this defect can turn negative (an acceptor level), but not on its charges: in r²SCAN it is stable at a charge of 0 and −2; in HSE06 at 0, −2 and −4. A level counts here however deep it is, and needn't dope the crystal. Further charges may be stable in each. The defect has no settled list of charges in DD-RSH-CAM. Of the levels that can be compared, (−2/−4) differs most: HSE06 and DD-RSH-CAM put it 97% and 92% of the way up their gaps, and differ by 5% of the gap. Levels that aren't settled in DD-RSH-CAM are left out of this comparison, and may differ more. These results aren't independent: the hybrids start from r²SCAN's structures and spins, or from each other's, and try no other charge, and r²SCAN takes HSE06's band edges.", "formation_energy_from_the_elements_in_mid_gap": {"about": "The guest comes from its element at 0 K, and any atom that it replaces returns to its own, so no compound limits their chemical potentials. The Fermi level is in the middle of HSE06's gap, and each method has its own lowest charge there. The elements have r²SCAN's structures and magnetic orders in each method, but for weak moments and moves worth under 0.05 eV, and any change that r²SCAN found in a larger supercell is added in each. Unless it's noted otherwise, the r²SCAN and rev-vdW-DF2 values are VASP's, shifted by our DFT code's difference from it on single points in r²SCAN. The HSE06 value comes from the same code and supercells as its levels, with no dispersion forces. The rev-vdW-DF2 value comes from single points in VASP on r²SCAN's structures and spins, at each charge within 0.5 eV of the lowest in r²SCAN. HSE06's and rev-vdW-DF2's formation energies haven't been checked against measurements.", "r²SCAN": {"program": "VASP, shifted towards our DFT code", "charge": 0, "energy_eV": 2.66}, "HSE06": {"program": "our DFT code", "charge": 0, "energy_eV": 2.58, "by_charge_with_fermi_level_at_valence_band_top_eV": {"0": 2.58, "−2": 12.62, "−4": 24.48}}, "rev-vdW-DF2": {"program": "VASP, shifted towards our DFT code", "charge": 0, "energy_eV": 2.72}, "agreement": {"on_the_sign": "they agree", "spread_eV": 0.14, "spread_as_percent_of_the_mean_size": 5}}, "explaining_quantities": {"about": "These are for the first supercell, and the charges that came out stable, except those whose energy is only an estimate. Each functional relaxes from the last one's structure, and stops once it's predicted to gain under 8 meV more (16 in r²SCAN, after its first step), so distances may be a few hundredths of an Å off its own minimum, or still the last one's. One k-point can split bonds that should be equal, by as much as 6% for a soft centre in a narrow gap, and so a splitting of that size doesn't show a real distortion. A guest's move off its site may be false too. Orbitals are Kohn–Sham ones at the supercell's one k-point, which misses the band edges, and count from that functional's own valence-band top with no correction for the cell's charge, so they aren't transition levels. The nearest atoms needn't all be bonded.", "host_band_edges_on_r²SCAN's_structure_with_the_mean_potentials_aligned": {"r²SCAN": {"valence_band_top_eV": 0.0, "conduction_band_bottom_eV": 5.33}, "HSE06": {"valence_band_top_eV": -0.71, "conduction_band_bottom_eV": 5.42}}, "host_static_permittivity_in_r²SCAN_principal_values": [7.6, 7.8, 7.8], "r²SCAN": {"moments_and_shares": "within VASP's atomic spheres", "nearest_atoms_of_the_replaced_atom_Å": {"N": [1.73, 1.74, 1.74, 1.75]}, "by_charge": {"+1": {"is_settled": false, "nearest_atoms_Å": {"N": [1.8, 1.82, 1.82, 1.9]}, "guest_off_its_site_Å": 0.11, "largest_move_of_a_host_atom_Å": 0.13, "percent_of_the_trapped_carrier_on_the_guest": 2}, "0": {"no_atom_moved_in_this_functional": true, "nearest_atoms_Å": {"N": [1.83, 1.83, 1.84, 1.85]}, "guest_off_its_site_Å": 0.03, "largest_move_of_a_host_atom_Å": 0.12, "the_cell's_moment_μB": 0, "highest_filled_orbital": {"eV": -0.1, "percent_on_the_guest": 0}, "lowest_empty_orbital": {"eV": 5.4, "percent_on_the_guest": 24}}, "-2": {"nearest_atoms_Å": {"N": [1.99, 2.0, 2.03, 2.73]}, "guest_off_its_site_Å": 1.61, "largest_move_of_a_host_atom_Å": 0.22, "the_cell's_moment_μB": 0, "highest_filled_orbital": {"eV": 1.79, "percent_on_the_guest": 47}, "lowest_empty_orbital": {"eV": 5.66, "percent_on_the_guest": 13}}}}, "HSE06": {"moments_and_shares": "Hirshfeld's and Voronoi's, in our DFT code", "nearest_atoms_of_the_replaced_atom_Å": {"N": [1.73, 1.74, 1.74, 1.75]}, "by_charge": {"0": {"nearest_atoms_Å": {"N": [1.81, 1.81, 1.82, 1.83]}, "guest_off_its_site_Å": 0.03, "largest_move_of_a_host_atom_Å": 0.1, "the_cell's_moment_μB": 0, "highest_filled_orbital": {"eV": -0.1, "percent_on_the_guest": 0}, "lowest_empty_orbital": {"eV": 6.29, "percent_on_the_guest": 4}}, "-2": {"nearest_atoms_Å": {"N": [1.99, 2.0, 2.03, 2.73]}, "guest_off_its_site_Å": 1.62, "largest_move_of_a_host_atom_Å": 0.21, "the_cell's_moment_μB": 0, "highest_filled_orbital": {"eV": 1.94, "percent_on_the_guest": 41}, "lowest_empty_orbital": {"eV": 6.45, "percent_on_the_guest": 6}}, "-4": {"nearest_atoms_Å": {"N": [1.94, 1.99, 2.09], "Si": [2.44]}, "guest_off_its_site_Å": 0.51, "largest_move_of_a_host_atom_Å": 1.59, "the_cell's_moment_μB": 0, "highest_filled_orbital": {"eV": 3.12, "percent_on_the_guest": 18}, "lowest_empty_orbital": {"eV": 5.48, "percent_on_the_guest": 24}}}}, "DD-RSH-CAM": {"moments_and_shares": "Hirshfeld's and Voronoi's, in our DFT code", "nearest_atoms_of_the_replaced_atom_Å": {"N": [1.73, 1.74, 1.74, 1.75]}, "by_charge": {"+1": {"is_settled": false, "nearest_atoms_Å": {"N": [1.79, 1.8, 1.81, 1.91]}, "guest_off_its_site_Å": 0.12, "largest_move_of_a_host_atom_Å": 0.13, "the_cell's_moment_μB": 1, "moment_on_the_guest_μB": 0.02, "highest_filled_orbital": {"eV": -0.15, "percent_on_the_guest": 0}, "lowest_empty_orbital": {"eV": 2.09, "percent_on_the_guest": 2}}, "0": {"is_settled": false, "nearest_atoms_Å": {"N": [1.81, 1.81, 1.82, 1.83]}, "guest_off_its_site_Å": 0.03, "largest_move_of_a_host_atom_Å": 0.09, "the_cell's_moment_μB": 0, "highest_filled_orbital": {"eV": -0.1, "percent_on_the_guest": 0}, "lowest_empty_orbital": {"eV": 7.43, "percent_on_the_guest": 3}}, "-2": {"is_settled": false, "nearest_atoms_Å": {"N": [1.97, 1.99, 2.02], "Si": [2.75]}, "guest_off_its_site_Å": 1.58, "largest_move_of_a_host_atom_Å": 0.22, "the_cell's_moment_μB": 0, "highest_filled_orbital": {"eV": 2.31, "percent_on_the_guest": 44}, "lowest_empty_orbital": {"eV": 7.59, "percent_on_the_guest": 5}}, "-4": {"is_settled": false, "nearest_atoms_Å": {"N": [1.93, 1.98, 2.09], "Si": [2.45]}, "guest_off_its_site_Å": 0.49, "largest_move_of_a_host_atom_Å": 1.59, "the_cell's_moment_μB": 0, "highest_filled_orbital": {"eV": 3.38, "percent_on_the_guest": 18}, "lowest_empty_orbital": {"eV": 6.58, "percent_on_the_guest": 23}}}}}, "structure": {"host": {"relaxed_in": "r²SCAN", "relaxed_by": "our DFT code", "cell": {"a": 7.753, "c": 5.62}, "sites": [["Si", "6c", 0.082, 0.5124, 0], ["Si", "6c", 0.0863, 0.8328, 0.2922], ["N", "2a", 0, 0, 0.2929], ["N", "2b", "1/3", "2/3", 0.9444], ["N", "6c", 0.0034, 0.6852, 0.0387], ["N", "6c", 0.0456, 0.3902, 0.2727]], "starting_structure": "a calculated one from the Materials Project"}, "defect_in_r²SCAN": {"supercell_vectors_Å": [[3.876, -6.714, 5.62], [-7.753, 0.0, 5.62], [-3.876, -6.714, -5.62]], "the_16_nearest_atoms_from_the_guest_by_charge_Å": {"+1, not settled": [["N", -0.26, -1.14, -1.38], ["N", -1.28, 1.28, 0.22], ["N", 0.29, -0.78, 1.62], ["N", 1.49, 1.15, -0.26], ["N", 2.62, -1.24, 0.22], ["Si", 1.76, -1.7, 1.66], ["Si", -2.16, 1.65, -1.19], ["Si", -1.16, 2.23, 1.65], ["Si", -0.88, -0.48, 2.86], ["Si", -0.9, -0.49, -2.86], ["Si", -0.2, -2.85, -1.19], ["N", -1.23, 1.19, -2.59], ["Si", 3.09, 0.4, 0.01], ["Si", 1.22, 2.9, 0.02], ["N", 0.41, 3.02, 1.53], ["N", -1.24, 1.21, 3.03]], "0": [["N", -0.36, -1.18, -1.35], ["N", 1.42, 1.11, -0.34], ["N", -1.35, 1.23, 0.24], ["N", 0.2, -0.84, 1.63], ["N", 2.54, -1.28, 0.24], ["Si", 1.68, -1.73, 1.68], ["Si", 2.94, 0.41, 0.02], ["Si", -2.23, 1.61, -1.16], ["Si", 1.14, 2.77, 0.02], ["Si", -1.22, 2.19, 1.67], ["Si", -0.98, -0.54, -2.83], ["Si", -0.96, -0.53, 2.86], ["N", -1.32, 1.15, -2.57], ["Si", -0.29, -2.89, -1.17], ["N", 0.32, 2.99, 1.55], ["N", -1.31, 1.17, 3.05]], "-2": [["N", 1.1, -0.47, -1.6], ["N", -0.02, 2.0, 0.02], ["N", 1.44, -0.16, 1.43], ["N", -1.14, -0.4, 2.45], ["N", 0.32, -2.72, -0.02], ["Si", 0.45, 0.25, 2.72], ["Si", 1.13, -2.15, -1.46], ["Si", -0.82, 2.41, -1.38], ["Si", 0.47, 0.23, -3.0], ["N", -2.32, 1.48, -1.51], ["Si", 0.19, 2.92, 1.41], ["Si", 2.96, -0.91, 1.4], ["N", 0.04, 1.92, -2.81], ["N", 0.09, 1.94, 2.85], ["N", 2.8, 1.93, -0.7], ["Si", -1.35, -3.19, -0.21]]}}}, "notes": {"on all the methods": ["Charges from +2 to −4 were calculated, in a supercell of 84 atoms whose images lie 9.6 Å apart. There, at one mean-value k-point, away from Γ, VASP relaxed 124 defect structures with PBEsol, and then, with r²SCAN, the best at each charge that the defect held. A relaxation stops, often at its first step in the second functional, once it is predicted to gain under 4 meV more in the first or 8 meV in the second (16 after its first step), and that gain is counted. One that runs out of steps may have up to 50 meV left. The size correction (after Kumagai and Oba) uses a static permittivity of 7.6 to 7.8 by axis. Of the structures in PBEsol, 28 began from random distortions on the reported site, at charges of 0, −2 and −4. Where PBEsol left other forms near the best there, the lowest few were relaxed in r²SCAN too. Last, eight in PBEsol began from the best structure of a nearby charge. That stage found no clearly lower state that is counted. Each of two sites of Si had its own search through the charges. The numbers here are for the site Si1, on which the defect costs least in r²SCAN, to within 0.1 eV, in mid-gap.", "The levels on the other site are only for information, and are from r²SCAN's energies in the first supercell, counted from HSE06's valence-band top. On Si2 it costs 0.11 eV more in mid-gap, and has (0/−2) at 5.38 eV; (−2/−4) at 5.51 eV.", "An electron that might trap itself beside it wasn't sought.", "Only the nearest neighbours are listed, so longer bonds may be left out.", "An element's sites are numbered in the order in which the structure lists them.", "Every value leaves out spin–orbit coupling, which in r²SCAN hardly changes the host's gap.", "The host was relaxed with its symmetry kept. On a coarser k-mesh that both codes took, VASP's gap with the supercell's PAW files differs from our DFT code's in HSE06 by +0.006 eV (+0.1%), and in DD-RSH-CAM by +0.043 eV (+0.6%). The conduction-band bottom is set by our DFT code's gap, so depths below it from VASP's cells would change by as much against VASP's own.", "DD-RSH-CAM's share of exact exchange comes from the electronic permittivity in r²SCAN, and wasn't made self-consistent. Fitted to the screening in the random-phase approximation on r²SCAN's bands, its inverse range is 1.46 Å⁻¹.", "The search can still miss a lower structure. In 91 settled defects of a random sample, twelve further random starting structures at each charge that they held lowered the least energy at some Fermi level by over 0.1 eV in 11, in r²SCAN's first supercell. The median of those falls was 0.4 eV (17% of the gap), and the largest 1.9 eV. Counting unstable charges too, 27 of 424 states fell by over 0.1 eV. This record's values include no such further random structures.", "To scale any error here, 0.1 eV is 1.6% of this crystal's gap in HSE06. The tests and other runs of ours that the methods' notes cite mostly used earlier builds of the programs."], "on r²SCAN": ["Aligned by the mean electrostatic potential, HSE06's valence-band top lies 0.71 eV below r²SCAN's, and its conduction-band bottom 0.09 eV above r²SCAN's, whose gap is 5.33 eV with the supercell's settings. Unless it is said below, a deep level stays put while those edges move, so its depth changes by that edge's shift.", "With r²SCAN, VASP also relaxed the states that are stable or nearly so in a larger supercell, of 168 atoms whose images lie 13.4 Å apart, and corrected them likewise. That changed their energies by +0.01 eV at +1 with the hole trapped, 0.00 eV at 0, −0.01 eV at −1, −0.07 eV at −2, +0.03 eV at −3 and 0.00 eV at −4. The results include those changes, while the structures are the first cell's. Any other charge takes the change of the nearest one that was repeated without a trapped carrier. Counting from the valence-band top, the first cell alone gave (+1/0) at 0.04 eV; (0/−2) at 5.00 eV; (−2/−4) at 6.10 eV. Not all of that is settled.", "The level (0/−2) takes more than one electron at once (negative U), and there the charge −1 lies 0.77 eV higher.", "At a charge of 0, it has 4 N at 1.84 Å, where Si had 4 N at 1.74 Å. At a charge of −2, it has 3 N at 1.99 to 2.03 Å, where Si had 4 N at 1.74 Å (of which 1 N is now 3.47 Å away), and lies 1.6 Å off the site. At a charge of +1 the defect has the localised hole. 63% of its orbital is on one N, with 14% in all on two more N nearby. The first N's 2 bonds to Si, of 1.72 Å, lengthen by 0.07 Å, and its bond to Ge, of 1.83 Å, lengthens by 0.07 Å.", "At a charge of −4 it or the atoms near it can rearrange, but the best such structure that was found misses being stable by 0.01 eV where it comes nearest: it has 3 N at 1.96 to 2.09 Å, where Si had 4 N at 1.74 Å (of which 1 N is now 2.75 Å away), and lies 0.5 Å off the site, and one N atom has moved 1.6 Å away from the defect's site.", "These further numbers aren't settled. The distortion that traps the hole costs 0.73 eV, so that its light would peak at 5.37 eV.", "A hole traps itself beside it by 0.03 eV, and in the perfect crystal by perhaps 0.29 eV, so the defect hardly binds it, and the energy and levels at a charge of +1 aren't counted.", "These numbers aren't settled, and are only for information. With the Fermi level at the valence-band top, the formation energy came out at 3.65 eV at a charge of +2 and 1.04 eV at +1. A localised carrier's energy is from an orbital of the distorted cell without it, and moves with its band edge from r²SCAN to HSE06. Counted from the valence-band top, the runs put the level (+1/0) at 0.03 eV.", "N₂ is taken as no richer than at 1000 K and 1 bar, and all else is at 0 K. With the Fermi level less than 0.63 eV below the conduction-band bottom its energy is below zero, so it would form until it had pushed the Fermi level back.", "The size correction reaches 3.4 eV in the first supercell, so the energy at a charge of −3 and −4 is less sure. HSE06 often makes so wide a gap too narrow, by a few tenths of an eV or, in the widest, by over 2 eV, so levels may lie further from one edge or both than is given, and one just inside the true gap may be missed. The edges' error also passes into the formation energies of charged states, and of those with a shallow or localised carrier.", "The search was cut short on the side of more negative charges, so one that isn't counted may be stable near the conduction band.", "The chemical potentials rest on energies at 0 K in r²SCAN, by our DFT code, of the elements, the host and any competing phases, each relaxed within its symmetry and searched for lower magnetic states in small cells. Those phases were picked from lists of known and predicted crystals by earlier calculations and learned potentials' estimates, so one may have been missed. Unmeasured cells that seem to be only the host with a little of the guest weren't counted."], "on HSE06": ["Our DFT code then relaxed the perfect cell and seven of the defect's structures in HSE06, on the same lattice. The perfect cell's atoms moved by up to 0.01 Å, which gained 0.01 eV, and the defect's structures were given the same moves beforehand. The valence-band top and the gap of 6.13 eV are HSE06's by our DFT code for the crystal's own cell, whose atoms were relaxed likewise, but on a k-mesh and with its symmetry kept. That hardly changed the gap.", "The study in r²SCAN has these doubts. A hole traps itself beside it by 0.03 eV, and in the perfect crystal by perhaps 0.29 eV, so the defect hardly binds it, and the energy and levels at a charge of +1 aren't counted. The hybrid started only from its structures, so a level beside a charge of +1 isn't settled here either.", "At each structure's end our DFT code searched for a lower electronic state, with the net spin free. The atoms were held in that search, so it can miss a state that is lower only once they have moved. For the states that count it found none more than 0.03 eV lower.", "With r²SCAN, VASP also relaxed the states that are stable or nearly so in a larger supercell, of 168 atoms whose images lie 13.4 Å apart, and corrected them likewise. That changed their energies by +0.01 eV at +1, 0.00 eV at 0, −0.01 eV at −1, −0.07 eV at −2, +0.03 eV at −3 and 0.00 eV at −4. HSE06 wasn't run in that cell, and its energies at those charges are given the same changes. Any other charge takes the change of the nearest one that was repeated without a trapped carrier. Where its own hole is spread and not trapped, that state takes the change of the one without it.", "As the Fermi level rises through the gap, the defect's charge goes from 0 to −2, then −4. (0/−2) lies 5.02 eV above the valence-band top and 1.11 eV below the conduction-band bottom. It takes more than one electron at once (negative U), and there the charge −1 lies 0.83 eV higher. (−2/−4) lies 5.93 eV above the valence-band top and 0.20 eV below the conduction-band bottom. It takes more than one electron at once (negative U), and there the charge −3 lies 0.58 eV higher. No positive state was found to be stable in the gap (though the crossing (+1/0) lies only 0.40 eV inside the valence band).", "Counting from the valence-band top, the study from r²SCAN's energies, in the same gap, has (+1/0) at 0.03 eV; (0/−2) at 4.97 eV. That study's energy at a charge of +1 isn't plain r²SCAN's, whose self-interaction tends to spread a carrier. The trapped hole's energy is taken from its orbital, as calculated in the same structure without that carrier. Not all of that study's levels are settled.", "At a charge of 0, it has 4 N at 1.82 Å, where Si had 4 N at 1.74 Å. At a charge of −2, it has 3 N at 1.99 to 2.03 Å, where Si had 4 N at 1.74 Å (of which 1 N is now 3.47 Å away), and lies 1.6 Å off the site. At a charge of −4, it has 3 N at 1.94 to 2.09 Å, where Si had 4 N at 1.74 Å (of which 1 N is now 2.74 Å away), and lies 0.5 Å off the site, and one N atom has moved 1.6 Å away from the defect's site.", "The defect's own relaxation in HSE06 gained 0.03 eV at +2, 0.01 eV at +1, 0.01 eV at 0, 0.01 eV at −1, 0.01 eV at −2, 0.01 eV at −3 and 0.02 eV at −4.", "That near the conduction-band bottom, and at so high a charge, (−2/−4) may not lie in the gap at all, given the error of the correction for the cell's size. The search stops at a charge of −4, though the defect may have room for more electrons. So a level may be missing where the Fermi level is high.", "In the study in r²SCAN, the last electron at a charge of −4 is bound hardly more deeply, if at all, than one that traps itself in the perfect crystal, which gains 0.35 eV with its self-interaction avoided. So it may belong or pass to the host, and that charge may not be stable. HSE06 often makes so wide a gap too narrow, by a few tenths of an eV or, in the widest, by over 2 eV, so levels may lie further from one edge or both than is given, and one just inside the true gap may be missed."], "on DD-RSH-CAM": ["Our DFT code then relaxed the perfect cell and seven of the defect's structures in DD-RSH-CAM, on the same lattice. The perfect cell's atoms moved by up to 0.02 Å, which gained 0.04 eV, and the defect's structures were given the same moves beforehand. The valence-band top and the gap of 7.26 eV are DD-RSH-CAM's by our DFT code for the crystal's own cell, whose atoms were relaxed likewise, but on a k-mesh and with its symmetry kept. That widened the gap by 0.02 eV. DD-RSH-CAM's share of exact exchange falls from 100% at short range to 25% at long range, which is the inverse of the crystal's electronic permittivity, and is half way between at 0.3 Å.", "The study in r²SCAN has these doubts. A hole traps itself beside it by 0.03 eV, and in the perfect crystal by perhaps 0.29 eV, so the defect hardly binds it, and the energy and levels at a charge of +1 aren't counted. The hybrid started only from its structures, so a level beside a charge of +1 isn't settled here either.", "At each structure's end our DFT code searched for a lower electronic state, with the net spin free. The atoms were held in that search, so it can miss a state that is lower only once they have moved. For the states that count it found none more than 0.03 eV lower.", "With r²SCAN, VASP also relaxed the states that are stable or nearly so in a larger supercell, of 168 atoms whose images lie 13.4 Å apart, and corrected them likewise. That changed their energies by +0.01 eV at +1, 0.00 eV at 0, −0.01 eV at −1, −0.07 eV at −2, +0.03 eV at −3 and 0.00 eV at −4. DD-RSH-CAM wasn't run in that cell, and its energies at those charges are given the same changes. Any other charge takes the change of the nearest one that was repeated without a trapped carrier. Where its own hole is spread and not trapped, that state takes the change of the one without it.", "As the Fermi level rises through the gap, the defect's charge seems to go from +1 to 0, then −2, then −4. (+1/0) isn't settled, and came out 0.30 eV above the valence-band top and 6.97 eV below the conduction-band bottom. (0/−2) lies 5.85 eV above the valence-band top and 1.41 eV below the conduction-band bottom. It takes more than one electron at once (negative U), and there the charge −1 lies 0.78 eV higher. (−2/−4) lies 6.65 eV above the valence-band top and 0.61 eV below the conduction-band bottom. It takes more than one electron at once (negative U), and there the charge −3 lies 0.57 eV higher.", "Counting from the valence-band top, the study from r²SCAN's energies, in HSE06's gap of 6.1 eV, has (+1/0) at 0.03 eV; (0/−2) at 4.97 eV. That puts (+1/0) 6.11 eV and (0/−2) 1.16 eV below HSE06's conduction-band bottom. That study's energy at a charge of +1 isn't plain r²SCAN's, whose self-interaction tends to spread a carrier. The trapped hole's energy is taken from its orbital, as calculated in the same structure without that carrier. Not all of that study's levels are settled.", "At a charge of 0, it has 4 N at 1.82 Å, where Si had 4 N at 1.74 Å. At a charge of +1, with one unpaired electron and 71% of the atoms' spin on one N, it has 4 N at 1.79 to 1.91 Å, where Si had 4 N at 1.74 Å. At a charge of −2, it has 3 N at 1.97 to 2.02 Å, where Si had 4 N at 1.74 Å (of which 1 N is now 3.44 Å away), and lies 1.6 Å off the site. At a charge of −4, it has 3 N at 1.93 to 2.09 Å, where Si had 4 N at 1.74 Å (of which 1 N is now 2.76 Å away), and lies 0.5 Å off the site, and one N atom has moved 1.6 Å away from the defect's site.", "The defect's own relaxation in DD-RSH-CAM gained 0.04 eV at +2, 0.04 eV at +1, 0.02 eV at 0, 0.02 eV at −1, 0.02 eV at −2, 0.02 eV at −3 and 0.03 eV at −4.", "The following capture's numbers are only for information, and aren't settled, since its level isn't. At a charge of +1 the defect can capture an electron from the conduction-band bottom, which frees 6.97 eV. The atoms then move, by 1.4 amu^½ Å in mass-weighted distance, and give 1.02 eV to phonons, so the emission peaks at 5.95 eV. Of that relaxation, 0.24 eV is the correction for the cell's size, mostly for the ions' polarisation beyond it. The motion and its forces are only those within the cell. By the forces that set off that motion, the phonons' mean energy is 84 meV, and so the Huang–Rhys factor is 12. That makes the band 0.69 eV wide at half its height in the cold, and 0.72 eV at 300 K. The two states' parabolas cross 8.7 eV up, which is the classical barrier to capture without light. Any error in DD-RSH-CAM's gap passes into these energies.", "The search stops at a charge of −4, though the defect may have room for more electrons. So a level may be missing where the Fermi level is high.", "In the study in r²SCAN, the last electron at a charge of −4 is bound hardly more deeply, if at all, than one that traps itself in the perfect crystal, which gains 0.35 eV with its self-interaction avoided. So it may belong or pass to the host, and that charge may not be stable.", "The search can miss holes that are trapped on separate anions, and the hybrid was given a further start for them only where its notes say so, on one choice of atoms. So a state with several holes may lie lower than any here, by some tenths of an eV or more, which would move or add levels on the valence band's side."]}, "run_times": ["HSE06 single point, with a search for lower states, in our DFT code (84 atoms): 182 s on 8 vCPUs (AMD EPYC).", "HSE06 relaxation, with a search for lower states, in our DFT code, 8 runs (84 atoms): 106 to 960 s each on 8 vCPUs (AMD EPYC, Intel Xeon).", "HSE06 band edges of the host in our DFT code (28 atoms): 16 s on 16 vCPUs (AMD EPYC).", "HSE06 relaxation of the host's own cell in our DFT code (28 atoms): 45 s on 8 vCPUs (AMD EPYC).", "HSE06 band edges of the host in our DFT code (28 atoms): 135 s on 8 vCPUs (Intel Xeon).", "DD-RSH-CAM single point, with a search for lower states, in our DFT code, 2 runs (84 atoms): 98 to 237 s each on 8 vCPUs (AMD EPYC).", "DD-RSH-CAM relaxation, with a search for lower states, in our DFT code, 8 runs (84 atoms): 117 to 1,864 s each on 8 vCPUs (AMD EPYC, Intel Xeon).", "DD-RSH-CAM band edges of the host in our DFT code (28 atoms): 34 s on 16 vCPUs (AMD EPYC).", "DD-RSH-CAM relaxation of the host's own cell in our DFT code (28 atoms): 90 s on 8 vCPUs (AMD EPYC).", "DD-RSH-CAM band edges of the host in our DFT code (28 atoms): 92 s on 8 vCPUs (AMD EPYC).", "HSE06 single point of a reference in our DFT code, 2 runs (2 atoms): 13 to 21 s each on 8 vCPUs (AMD EPYC).", "r²SCAN single point, with a search for lower states, in our DFT code, 4 runs (84 atoms): 33 to 64 s each on 8 vCPUs (AMD EPYC, Intel Xeon).", "r²SCAN single point of a reference in our DFT code, 2 runs (2 atoms): 3 s each on 8 vCPUs (AMD EPYC).", "G₀W₀ of the host in our DFT code (28 atoms): 11 s on 16 vCPUs (AMD EPYC).", "G₀W₀ of a doped supercell in our DFT code, 2 runs (84 atoms): 50 to 51 s each on 16 vCPUs (Intel Xeon)."]}